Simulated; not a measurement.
{"material": "Im-3m Fe(100) on I4/mmm MoSi₂(001)", "family": "joints between two conductors", "design": {"substrate": "MoSi2", "film": "Fe", "fit": 1}, "method": "One abrupt interface between two stoichiometric slabs in vacuum, at 0 K, with the film strained to the substrate. Indices are on the axes of each space group's standard setting. Each crystal was relaxed beforehand in r²SCAN+rVV10 in VASP. The learned potential PET-MAD ranked its faces and endings, and with D3 chose the arrangement, and but for magnetic metals and some other magnets set the film's thinning and inner displacements and each slab's far face, which DFT holds as they are. r²SCAN+rVV10 in our DFT code (PAW, 480 eV, dipole correction) relaxed up to 6 Å on each side of the interface, and the same atoms of each slab alone, for up to three pairs of endings. The values are those of the pair with the highest work of separation less the cost of its two cuts, which is the potential's less what the bare slabs gain in DFT.", "check_against_measurements": {"summary": "The works were compared with published values for 30 pairs. The 6 pairs of solid elements, whose values rest on estimated surface energies, were 0.27 J/m² off (root mean square), but the 24 of a metal on a carbide, nitride or boride, mostly measured as liquid drops and then raised by 28% (the median by which the solid metals' calculated surface energies exceed their liquids' measured surface tensions), were 1.3 J/m² too high on average, and their differences hardly beat predicting none (1.15 against 1.26 J/m²). The work functions of 41 faces, nearly all of elements, were 0.31 eV off, and 0.11 eV too low on average. Works between other compounds, and the distance, are unchecked. About a fifth of the library was added after this comparison: most of its magnets, ordered alloys and semimetals, every crystal of over 24 atoms, and those with Pr, Nd or a noble gas.", "properties": {"work of separation": {"bar": "missed, with an error in a change of 1.18 J/m², against a bar of 0.45 and 1.44 for predicting no change", "least_change_taken_as_resolved": "1.45 J/m²"}, "contact potential": {"bar": "missed, with an error in a change of 0.41 eV, against a bar of 0.30 and 0.82 for predicting no change", "least_change_taken_as_resolved": "0.45 eV"}}}, "warnings": ["Nothing tests how far the two crystals would react in time, or whether this interface could be grown. Other faces, endings or oxygen contents can give very different values."], "substrate": {"formula": "MoSi2", "space_group": "I4/mmm", "lattice_lengths_A": [3.198, 3.198, 7.817], "face": "(001)", "cells_in_the_ending": 1, "outer_planes_before_relaxing": "Si, Mo at 1.3 Å, Si at 2.6 Å", "on_the_relaxed_bare_face": "each element's outermost atom lies at a depth of 0.0 Å for Si and 1.2 Å for Mo", "bare_work_function_eV": 4.59}, "film": {"formula": "Fe", "space_group": "Im-3m", "lattice_lengths_A": [2.855, 2.855, 2.855], "face": "(100)", "cells_in_the_ending": 1, "outer_planes_before_relaxing": "Fe, Fe at 1.4 Å, Fe at 2.9 Å", "note": "The lattice lengths are the unstrained crystal's, and the bare levels the strained film's.", "bare_work_function_eV": 3.82}, "fit": "5 cells of Fe(100) on 4 of MoSi₂(001), with [012] along [100], in 40.9 Å² and 81 atoms; the film is strained by +0.2% and +0.2% in the plane and −0.2% along its normal", "values": {"work_of_separation_J_per_m2": 4.17, "shortest_distance_across_A": 2.22, "contact_potential_eV": -0.77}, "standard_errors": {}, "definitions": {"work_of_separation_J_per_m2": "The energy to part the interface into two relaxed slabs, with the film still strained.", "shortest_distance_across_A": "The shortest distance between an atom of the substrate and one of the film.", "contact_potential_eV": "The film's work function less the substrate's, on the bare faces that join."}, "search": ["the learned potential PET-MAD, with D3's dispersion, relaxed 32 placings, and has a work of separation of 5.67 J/m² for this one", "MoSi₂ ends, before relaxing and in one cell of its face, in Si, Mo at 1.3 Å, Si at 2.6 Å", "the potential has no spin, and was given Cr in place of Fe", "in the search, ferromagnetic Fe kept its bulk's structure throughout"], "other_endings": [], "bonding": "shortest distance across 2.22 Å (Fe–Si, the film's atom first); contacts within 1.17 times their covalent radii and 0.7 Å of both atoms' shortest: Fe–Si 48.9 per nm² at 2.22–2.67 Å, Fe–Mo 2.4 per nm² at 2.98 Å", "structure": {"cell_A": [[6.396, 0.0, 0.0], [0.0, 6.396, 0.0], [0.0, 0.0, 38.4]], "symbols": "Si Mo Si Si Mo Si Si Mo Si Si Mo Si Si Mo Si Si Mo Si Si Mo Si Si Mo Si Si Mo Si Si Mo Si Si Mo Si Si Mo Si Fe Fe Fe Fe Fe Fe Fe Fe Fe Fe Fe Fe Fe Fe Fe Fe Fe Fe Fe Fe Fe Fe Fe Fe Fe Fe Fe Fe Fe Fe Fe Fe Fe Fe Fe Fe Fe Fe Fe Fe Fe Fe Fe Fe Fe", "substrate_atoms": 36, "positions_from_the_learned_potential_A": [[1.6, 1.6, 7.6], [6.4, 6.39, 8.84], [1.6, 1.6, 10.09], [3.2, 3.2, 11.4], [1.6, 1.6, 12.67], [6.4, 0.0, 13.95], [1.63, 1.55, 15.34], [6.4, 6.4, 16.43], [1.77, 2.39, 18.1], [1.6, 4.79, 7.6], [6.4, 3.2, 8.84], [1.6, 4.8, 10.09], [3.2, 0.0, 11.4], [1.6, 4.8, 12.67], [6.4, 3.2, 13.96], [1.65, 4.82, 15.34], [0.0, 3.2, 16.44], [0.81, 4.96, 18.1], [4.8, 1.6, 7.6], [3.2, 6.39, 8.84], [4.8, 1.6, 10.09], [6.4, 3.2, 11.4], [4.8, 1.6, 12.67], [3.2, 0.0, 14.0], [4.75, 1.57, 15.34], [3.19, 6.4, 16.75], [5.6, 1.43, 18.1], [4.8, 4.79, 7.6], [3.2, 3.2, 8.84], [4.8, 4.8, 10.09], [6.4, 0.0, 11.4], [4.8, 4.8, 12.67], [3.2, 3.2, 13.95], [4.77, 4.85, 15.34], [3.2, 3.2, 16.43], [4.63, 4.0, 18.1], [2.56, 4.47, 30.8], [1.92, 2.56, 29.38], [2.56, 4.47, 27.96], [1.92, 2.56, 26.53], [2.56, 4.47, 25.11], [1.92, 2.56, 23.68], [2.56, 4.47, 22.26], [1.92, 2.56, 20.83], [2.56, 4.47, 19.41], [3.84, 1.92, 30.8], [3.2, 6.39, 29.38], [3.84, 1.92, 27.96], [3.2, 6.39, 26.53], [3.84, 1.92, 25.11], [3.2, 6.39, 23.68], [3.84, 1.92, 22.26], [3.2, 6.39, 20.83], [3.84, 1.92, 19.41], [0.0, 3.2, 30.8], [5.76, 1.28, 29.38], [0.0, 3.2, 27.96], [5.76, 1.28, 26.53], [0.0, 3.2, 25.11], [5.76, 1.28, 23.68], [0.0, 3.2, 22.26], [5.76, 1.28, 20.83], [0.0, 3.2, 19.41], [1.28, 0.64, 30.8], [0.64, 5.11, 29.38], [1.28, 0.64, 27.96], [0.64, 5.11, 26.53], [1.28, 0.64, 25.11], [0.64, 5.11, 23.68], [1.28, 0.64, 22.26], [0.64, 5.11, 20.83], [1.28, 0.64, 19.41], [5.12, 5.75, 30.8], [4.48, 3.84, 29.38], [5.12, 5.75, 27.96], [4.48, 3.84, 26.53], [5.12, 5.75, 25.11], [4.48, 3.84, 23.68], [5.12, 5.75, 22.26], [4.48, 3.84, 20.83], [5.12, 5.75, 19.41]], "relaxed_positions_A": [[1.6, 1.6, 7.6], [6.4, 6.39, 8.84], [1.6, 1.6, 10.09], [3.2, 3.2, 11.4], [1.6, 1.6, 12.67], [6.4, 0.0, 13.98], [1.61, 1.55, 15.37], [6.4, 6.4, 16.51], [1.68, 2.29, 18.13], [1.6, 4.79, 7.6], [6.4, 3.2, 8.84], [1.6, 4.8, 10.09], [3.2, 0.0, 11.4], [1.6, 4.8, 12.67], [6.4, 3.2, 13.97], [1.65, 4.81, 15.37], [0.0, 3.2, 16.48], [0.91, 4.88, 18.13], [4.8, 1.6, 7.6], [3.2, 6.39, 8.84], [4.8, 1.6, 10.09], [6.4, 3.2, 11.4], [4.8, 1.6, 12.67], [3.2, 0.0, 14.01], [4.74, 1.59, 15.37], [3.2, 6.4, 16.82], [5.5, 1.52, 18.13], [4.8, 4.79, 7.6], [3.2, 3.2, 8.84], [4.8, 4.8, 10.09], [6.4, 0.0, 11.4], [4.8, 4.8, 12.67], [3.2, 3.2, 13.98], [4.79, 4.85, 15.37], [3.2, 3.2, 16.51], [4.72, 4.1, 18.13], [2.56, 4.48, 30.76], [1.92, 2.56, 29.33], [2.56, 4.48, 27.91], [1.92, 2.56, 26.48], [2.56, 4.48, 25.06], [1.92, 2.55, 23.64], [2.57, 4.47, 22.21], [1.9, 2.52, 20.78], [2.73, 4.43, 19.32], [3.84, 1.92, 30.76], [3.2, 6.39, 29.33], [3.84, 1.92, 27.91], [3.2, 6.39, 26.48], [3.84, 1.92, 25.06], [3.2, 6.39, 23.64], [3.83, 1.92, 22.21], [3.2, 6.39, 20.76], [3.67, 1.96, 19.32], [0.0, 3.2, 30.76], [5.76, 1.28, 29.33], [0.0, 3.2, 27.91], [5.76, 1.28, 26.48], [0.0, 3.2, 25.06], [5.76, 1.27, 23.64], [0.0, 3.2, 22.24], [5.73, 1.3, 20.78], [0.0, 3.2, 19.47], [1.28, 0.64, 30.76], [0.64, 5.12, 29.33], [1.28, 0.64, 27.91], [0.64, 5.12, 26.48], [1.28, 0.64, 25.06], [0.65, 5.12, 23.64], [1.28, 0.63, 22.21], [0.67, 5.09, 20.78], [1.24, 0.47, 19.32], [5.12, 5.75, 30.76], [4.48, 3.84, 29.33], [5.12, 5.75, 27.91], [4.48, 3.84, 26.48], [5.12, 5.75, 25.06], [4.48, 3.84, 23.64], [5.12, 5.77, 22.21], [4.5, 3.87, 20.78], [5.16, 5.92, 19.32]], "largest_force_eV_per_A": 0.066}, "run_times": ["structure search with the learned potential PET-MAD and D3 (81 atoms): 117 s on 16 vCPUs (AMD EPYC).", "r²SCAN+rVV10 relaxation of a slab in our DFT code, 3 runs (36 to 81 atoms): 50 to 1,195 s each on 16 vCPUs (AMD EPYC).", "r²SCAN+rVV10 single point of a slab in our DFT code, 3 runs (36 to 81 atoms): 31 to 1,049 s each on 16 vCPUs (AMD EPYC, Intel Xeon)."]}